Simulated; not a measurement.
{"formula": "Bi2O2(SeO3)", "space_group": "Aem2", "property": "thermal expansion", "method": {"name": "the quasi-harmonic approximation to first order (Grüneisen's relation), by finite displacements in r²SCAN+rVV10", "program": "The DFT code for the forces and stresses, with our own scripts for the phonons and their sums", "known_error": "In our test of r²SCAN+rVV10 on four simple layered crystals whose results were settled, none of them a halide, a metal or a magnet, the mean coefficient was up to 15% from the measured one, and an axis's up to a third."}, "notes": ["Wavevectors q are in the reciprocal axes of the conventional cell. After ≡ comes the shortest equivalent one.", "The vibrations are calculated without spin–orbit coupling, which can shift them with such heavy atoms.", "The remaining notes are on the crystal's structure and ground state.", "Without spin–orbit coupling, a wide gap in r²SCAN+rVV10 of an oxide of Bi is typically within about 10% of the measured edge of absorption.", "With spin–orbit coupling a gap in r²SCAN+rVV10 is usually too narrow, so it needn't be nearer the real one than the gap without."], "caution": "Some of these results are doubtful; see the notes after them.", "structure": {"cell": {"a": 11.324, "b": 16.244, "c": 5.475}, "sites": [["Bi", "4c", 0.1193, 0.25, 0], ["Bi", "4c", 0.379, 0.25, 0.4682], ["Bi", "8d", 0.1113, 0.0851, 0.4653], ["Se", "8d", 0.3599, 0.0852, 0.9533], ["O", "4a", 0, 0, 0.2499], ["O", "4c", 0.2045, 0.25, 0.3635], ["O", "8d", 0.0109, 0.1625, 0.1958], ["O", "8d", 0.2301, 0.0548, 0.0796], ["O", "8d", 0.3029, 0.1565, 0.7525], ["O", "8d", 0.4221, 0.1452, 0.1732]], "relaxed_in": "r²SCAN+rVV10", "starting_structure": "a measured one from the Crystallography Open Database"}, "values": {"mean_linear_expansion_at_300_K_1e-6_per_K": null}, "ground_state": {"method": "r²SCAN+rVV10", "program": "dft", "energy_above_hull_meV_per_atom": 0, "magnetic_order": "none"}, "notes_on_the_results": {"notes": ["The expansion isn't settled, since no other superlattice bears this one out. The numbers that follow may be far off, and aren't counted as results. The phonons are frozen waves at the 8 distinct wavevectors of a superlattice 16.2 Å across, in supercells of up to 192 atoms, with the crystal pulled and pushed by up to 0.8%. The modes that bend and part the layers lie in a small part of the zone, so our own scripts interpolate the force constants to a dense mesh, leaving out the long-range field of any polar mode. A superlattice 10.9 Å across was passed over, since its interpolated modes dip too low.", "At 300 K the mean linear coefficient is 15.0 × 10⁻⁶/K: 17.9 along a, 10.8 along b and 16.4 along c. The mean coefficient is 11.3 at 100 K, 14.0 at 200 K, 15.5 at 400 K, 15.8 at 500 K and 16.0 at 700 K. By 1000 K its length along an axis has changed by over 1.7%, beyond which this first-order theory isn't trusted. At face value, and if the crystal stays solid, it gives 16.2 at 1000 K, 16.2 at 1300 K and an average of 15.9 from 300 to 1000 K, which isn't counted as a result. The modes and the stiffness are kept as at 0 K, so above 300 K a real crystal's coefficient usually rises further than these do.", "At 300 K the coefficient is the mean Grüneisen parameter, 1.02, times the heat capacity, 2.13 J/(K cm³), over three times the bulk modulus, 48.5 GPa by Reuss's bound, all at the volume that zero-point motion gives at 0 K. The first two multiply to the thermal pressure coefficient, by which the pressure rises at fixed volume: 2.18 MPa/K. The full quasi-harmonic approximation, which lets the crystal soften as it swells, gives 17.2 × 10⁻⁶/K, and in insulators tends to overshoot. Here the full approximation takes each frequency as a straight line in the strain. In our test on seven cubic crystals, a fifth to a third of its rise over the first-order value came from that simplification.", "The lowest third of the modes, at 80 cm⁻¹ on average and with 55% of their kinetic energy on Bi, have a Grüneisen parameter of 1.64, and add 9.7 × 10⁻⁶/K to the mean coefficient. For the middle third (231 cm⁻¹, 71% on O) those are 0.75 and 4.0, and for the highest (568 cm⁻¹, 90% on O) 0.38 and 1.3. Each parameter may be off by 0.4 or more. Modes with a negative Grüneisen parameter cancel under 1% of what the rest adds.", "If the cell were held, the thermal pressure would grow by 2.05 along a, 2.04 along b and 2.68 along c, in MPa/K. The compliances that turn that into strain, at the volume of 0 K, are S₁₁ = 18.2, S₂₂ = 14.4, S₃₃ = 11.2, S₁₂ = −4.87, S₁₃ = −3.50 and S₂₃ = −3.16 per TPa.", "Zero-point motion changes the static crystal's volume by +0.58%, and warming to 300 K by a further +1.03%, which makes 15.99 Å³ per atom. That takes the bulk modulus from the static crystal's 50.4 GPa to 44.7. The heat capacity at 300 K is 20.3 J/(K·mol of atoms) at constant volume, and 20.6 at constant pressure.", "The calculated modes' frequencies follow, in cm⁻¹ at the volume of 0 K, with each one's Grüneisen parameter under an even pressure in brackets. At Γ: 16 (20), 41 (5.11), 52 (1.42), 55 (1.01), 56 (0.11), 57 (0.03), 62 (0.92), 64 (2.13), 64 (2.72), 65 (1.78), 69 (3.19), 72 (1.75), 77 (1.32), 79 (1.71), 81 (−1.21), 82 (2.22), 83 (0.65), 85 (2.13), 93 (1.93), 94 (0.84), 95 (1.23), 101 (1.70), 112 (0.81), 116 (1.06), 123 (1.32), 124 (1.78), 125 (0.61), 128 (1.15), 132 (1.91), 134 (1.57), 135 (1.06), 136 (0.82), 146 (1.02), 148 (0.68), 150 (0.59), 152 (1.27), 158 (0.79), 162 (0.61), 163 (1.60), 169 (2.06), 169 (1.63), 189 (0.53), 194 (0.76), 198 (−0.05), 208 (0.39), 215 (0.74), 228 (0.80), 230 (0.73), 233 (−0.18), 256 (0.92), 267 (0.83), 277 (0.49), 284 (0.46), 289 (0.46), 310 (−0.35), 324 (0.39), 328 (0.45), 337 (0.46), 342 (0.43), 345 (0.61), 370 (0.56), 370 (0.52), 376 (0.46), 379 (0.60), 392 (0.23), 395 (0.36), 415 (0.45), 415 (0.44), 416 (0.38), 424 (0.47), 434 (0.54), 438 (0.63), 474 (0.65), 488 (0.24), 514 (0.29), 518 (0.12), 523 (0.48), 557 (0.27), 574 (0.19), 615 (0.22), 629 (0.26), 648 (0.30), 653 (0.40), 661 (0.30), 663 (0.32), 691 (0.35), 691 (0.40), 726 (0.23), 773 (0.20), 793 (0.18), 796 (0.25), 807 (0.23), 816 (0.22). At q = (1/2, 0, 0): 12 (11), 19 (2.08), 22 (7.84), 33 (5.19), 35 (6.36), 42 (0.87), 54 (2.31), 55 (0.60), 58 (0.70), 62 (2.14), 63 (1.05), 63 (1.08), 66 (1.24), 67 (3.03), 73 (2.13), 76 (−0.10), 80 (1.29), 81 (1.64), 84 (1.04), 85 (2.51), 89 (1.02), 92 (0.36), 94 (0.92), 98 (1.10), 103 (2.14), 112 (0.92), 116 (0.61), 123 (1.39), 124 (1.38), 126 (1.10), 130 (1.77), 132 (0.80), 134 (1.49), 136 (1.29), 143 (0.95), 147 (0.78), 147 (0.74), 149 (1.16), 150 (0.61), 162 (0.64), 165 (1.21), 165 (1.79), 168 (1.63), 170 (1.84), 197 (0.94), 200 (0.19), 200 (0.81), 202 (−0.03), 213 (0.56), 228 (0.25), 228 (0.79), 234 (0.30), 255 (0.94), 268 (0.83), 276 (0.54), 285 (0.45), 289 (0.41), 311 (−0.28), 326 (0.39), 326 (0.45), 336 (0.49), 344 (0.39), 351 (0.70), 368 (0.44), 372 (0.62), 378 (0.52), 379 (0.54), 391 (0.23), 395 (0.39), 415 (0.45), 418 (0.52), 422 (0.39), 431 (0.52), 432 (0.52), 438 (0.63), 476 (0.62), 488 (0.24), 514 (0.27), 523 (0.48), 557 (0.28), 573 (0.19), 582 (0.37), 614 (0.19), 638 (0.19), 644 (0.36), 655 (0.38), 2 × 662 (0.31), 689 (0.36), 694 (0.38), 769 (0.26), 772 (0.21), 792 (0.18), 796 (0.25), 811 (0.22), 816 (0.22). At the zone-boundary point q = (0, 0, 1) ≡ (0, 1, 0): 14 (8.33), 33 (2.40), 34 (1.25), 41 (2.38), 42 (2.97), 47 (1.99), 54 (0.66), 59 (1.91), 61 (2.11), 61 (3.26), 62 (2.07), 68 (0.78), 71 (2.01), 71 (1.50), 74 (0.62), 80 (2.55), 80 (0.95), 83 (0.45), 83 (2.27), 84 (0.91), 88 (1.54), 96 (1.57), 96 (2.26), 99 (2.35), 105 (0.93), 116 (0.80), 117 (0.78), 119 (0.61), 119 (2.79), 127 (1.07), 127 (0.68), 130 (1.10), 132 (1.05), 141 (0.81), 141 (1.24), 145 (0.73), 148 (0.71), 148 (1.19), 148 (1.17), 153 (1.47), 154 (1.13), 163 (0.82), 173 (0.73), 180 (2.01), 183 (0.17), 202 (0.19), 205 (0.32), 212 (0.60), 215 (0.98), 233 (0.79), 236 (1.06), 236 (0.53), 247 (−0.20), 269 (1.04), 283 (0.58), 284 (0.99), 293 (−0.46), 310 (−0.32), 327 (0.42), 336 (0.26), 336 (0.52), 341 (0.35), 354 (0.93), 364 (0.39), 367 (0.56), 377 (0.55), 381 (0.60), 392 (0.39), 402 (0.44), 419 (0.48), 420 (0.58), 422 (0.51), 429 (0.58), 451 (0.77), 452 (0.30), 474 (0.48), 487 (0.24), 516 (0.13), 517 (0.40), 543 (0.17), 547 (0.33), 571 (0.24), 618 (0.23), 630 (0.26), 652 (0.41), 652 (0.31), 668 (0.35), 672 (0.36), 707 (0.16), 717 (0.36), 734 (0.22), 765 (0.21), 798 (0.23), 804 (0.19), 805 (0.24), 814 (0.22). At q = (1/2, 0, 1) ≡ (1/2, 1, 0): 16 (18), 24 (1.24), 36 (1.63), 43 (1.39), 45 (2.57), 48 (1.39), 51 (1.40), 52 (1.52), 58 (2.15), 60 (1.67), 63 (1.95), 68 (3.49), 72 (1.03), 72 (1.48), 75 (0.63), 78 (2.46), 80 (−0.71), 82 (1.43), 85 (1.59), 88 (1.59), 88 (2.64), 95 (1.53), 96 (2.04), 96 (1.38), 109 (1.46), 116 (0.93), 116 (0.67), 118 (2.75), 123 (0.37), 126 (0.93), 127 (0.80), 131 (0.86), 131 (1.17), 134 (1.19), 144 (0.63), 146 (0.92), 147 (1.31), 149 (1.65), 150 (0.84), 155 (0.84), 160 (1.41), 163 (0.85), 165 (0.91), 172 (1.72), 194 (0.10), 197 (0.49), 204 (0.07), 212 (0.52), 214 (0.79), 226 (0.89), 232 (1.32), 236 (0.54), 247 (−0.29), 272 (1.01), 280 (1.01), 283 (0.60), 293 (−0.46), 312 (−0.29), 331 (0.41), 331 (0.53), 338 (0.41), 341 (0.29), 361 (1.02), 366 (0.44), 366 (0.47), 376 (0.59), 379 (0.51), 390 (0.39), 402 (0.47), 418 (0.46), 418 (0.45), 423 (0.57), 429 (0.59), 451 (0.77), 453 (0.34), 476 (0.23), 477 (0.48), 511 (0.11), 522 (0.41), 546 (0.18), 553 (0.31), 571 (0.26), 615 (0.27), 638 (0.17), 646 (0.37), 654 (0.39), 669 (0.36), 670 (0.34), 708 (0.16), 711 (0.30), 739 (0.30), 764 (0.21), 799 (0.23), 803 (0.19), 805 (0.24), 814 (0.22). At q = (0, 0, 1/3): 22 (7.88), 33 (0.32), 40 (1.04), 40 (2.70), 49 (0.19), 54 (1.50), 55 (1.03), 59 (0.54), 60 (2.88), 62 (1.53), 66 (1.51), 69 (1.67), 72 (2.30), 78 (0.84), 79 (1.93), 82 (1.31), 83 (1.45), 84 (1.55), 85 (2.06), 86 (0.70), 87 (1.68), 89 (1.52), 102 (1.26), 104 (1.14), 104 (1.66), 111 (0.89), 111 (1.52), 111 (0.46), 115 (1.37), 129 (1.94), 129 (0.92), 135 (0.90), 138 (0.94), 142 (1.67), 143 (0.97), 146 (0.95), 146 (0.97), 149 (0.85), 154 (1.54), 156 (0.94), 159 (1.33), 162 (0.71), 164 (0.71), 175 (1.13), 184 (0.48), 187 (0.52), 205 (0.39), 210 (0.58), 216 (0.74), 221 (0.59), 238 (0.90), 267 (1.00), 268 (0.15), 273 (0.17), 292 (1.03), 299 (0.85), 324 (0.48), 326 (0.55), 328 (0.22), 337 (0.32), 344 (0.50), 354 (0.64), 368 (0.45), 370 (0.59), 374 (0.53), 374 (0.57), 386 (0.48), 404 (0.28), 417 (0.46), 420 (0.45), 420 (0.33), 426 (0.50), 429 (0.67), 435 (0.49), 458 (0.49), 464 (0.54), 470 (0.31), 487 (0.30), 508 (0.29), 525 (0.29), 556 (0.18), 558 (0.25), 613 (0.21), 620 (0.18), 648 (0.38), 650 (0.42), 699 (0.31), 699 (0.29), 700 (0.29), 711 (0.26), 730 (0.14), 771 (0.19), 798 (0.20), 802 (0.22), 803 (0.25), 811 (0.22). At q = (1/2, 0, 1/3): 28 (5.92), 33 (2.76), 36 (1.47), 44 (1.88), 47 (0.33), 53 (0.75), 57 (0.95), 58 (1.52), 59 (1.78), 61 (1.88), 67 (1.45), 69 (1.33), 73 (2.48), 77 (2.60), 77 (1.76), 81 (1.13), 83 (0.88), 84 (1.46), 85 (0.54), 88 (1.46), 88 (1.73), 92 (1.36), 100 (1.65), 100 (0.97), 104 (1.10), 110 (0.84), 112 (1.26), 115 (1.64), 115 (1.03), 126 (1.66), 132 (1.08), 134 (0.57), 138 (1.31), 139 (1.10), 142 (1.06), 144 (0.79), 145 (1.42), 148 (1.31), 154 (1.63), 158 (1.34), 160 (0.36), 160 (1.24), 169 (1.02), 170 (0.73), 187 (0.54), 189 (0.40), 205 (0.22), 210 (0.68), 219 (0.51), 222 (0.87), 237 (0.92), 267 (1.00), 269 (0.13), 272 (0.15), 292 (1.05), 299 (0.86), 325 (0.50), 325 (0.53), 331 (0.25), 334 (0.38), 337 (0.36), 359 (0.64), 365 (0.49), 369 (0.52), 374 (0.50), 375 (0.63), 385 (0.52), 403 (0.26), 418 (0.49), 420 (0.33), 420 (0.44), 425 (0.51), 429 (0.67), 436 (0.48), 451 (0.45), 464 (0.54), 471 (0.31), 491 (0.32), 508 (0.29), 526 (0.28), 557 (0.19), 557 (0.26), 612 (0.22), 622 (0.18), 647 (0.39), 650 (0.41), 698 (0.28), 699 (0.30), 700 (0.30), 711 (0.27), 731 (0.14), 769 (0.19), 798 (0.20), 803 (0.25), 804 (0.22), 810 (0.23). At q = (0, 1, 1/3): 28 (4.87), 34 (1.46), 39 (−0.66), 44 (2.13), 48 (1.30), 51 (0.45), 54 (1.24), 54 (0.66), 58 (1.65), 62 (1.43), 70 (0.78), 71 (1.30), 72 (3.59), 77 (1.62), 80 (1.09), 80 (1.74), 81 (2.14), 81 (0.72), 86 (1.59), 89 (0.71), 89 (1.49), 91 (1.50), 102 (1.33), 105 (1.55), 109 (1.51), 110 (1.13), 114 (1.32), 114 (0.78), 123 (1.53), 124 (1.96), 128 (0.78), 129 (0.75), 131 (1.23), 133 (1.44), 137 (1.23), 145 (1.19), 151 (0.91), 152 (0.88), 154 (0.95), 155 (0.60), 160 (1.08), 168 (1.25), 170 (0.96), 172 (1.60), 178 (0.60), 188 (0.16), 199 (0.27), 213 (0.66), 216 (0.75), 218 (0.61), 237 (0.64), 253 (1.28), 261 (0.20), 286 (−0.19), 289 (1.10), 306 (0.75), 324 (0.47), 325 (0.53), 332 (0.30), 335 (0.28), 348 (0.46), 358 (0.79), 363 (0.58), 370 (0.57), 375 (0.51), 376 (0.49), 379 (0.50), 416 (0.44), 416 (0.39), 417 (0.45), 423 (0.60), 427 (0.52), 430 (0.48), 435 (0.68), 442 (0.30), 467 (0.53), 478 (0.28), 491 (0.46), 506 (0.13), 542 (0.13), 543 (0.31), 563 (0.27), 611 (0.20), 618 (0.18), 2 × 644 (0.40), 678 (0.27), 682 (0.30), 714 (0.30), 721 (0.26), 733 (0.15), 769 (0.20), 797 (0.18), 800 (0.22), 805 (0.24), 812 (0.23). At q = (1/2, 1, 1/3): 25 (6.30), 39 (0.45), 39 (−0.15), 41 (1.13), 47 (0.98), 50 (1.08), 54 (0.39), 54 (1.20), 60 (1.29), 62 (2.37), 68 (0.72), 72 (2.21), 73 (1.70), 75 (1.65), 76 (2.79), 77 (1.59), 80 (0.71), 85 (0.95), 86 (1.30), 90 (1.09), 91 (1.29), 93 (1.87), 99 (0.81), 105 (1.20), 108 (1.38), 112 (1.55), 113 (1.56), 115 (1.04), 124 (1.59), 125 (1.62), 127 (0.84), 129 (1.74), 130 (1.16), 135 (1.19), 135 (0.80), 145 (0.92), 149 (0.81), 150 (1.00), 150 (0.92), 160 (0.77), 163 (1.35), 164 (1.11), 166 (1.24), 178 (1.51), 182 (0.25), 190 (0.47), 204 (0.20), 212 (0.72), 213 (0.64), 216 (0.62), 237 (0.63), 252 (1.29), 263 (0.18), 286 (−0.22), 289 (1.09), 304 (0.75), 323 (0.48), 326 (0.54), 335 (0.34), 337 (0.33), 342 (0.37), 358 (0.81), 363 (0.59), 369 (0.51), 375 (0.46), 377 (0.56), 379 (0.53), 415 (0.49), 416 (0.39), 422 (0.37), 423 (0.48), 424 (0.60), 428 (0.51), 434 (0.69), 443 (0.33), 468 (0.54), 474 (0.26), 490 (0.45), 505 (0.11), 542 (0.14), 545 (0.32), 563 (0.26), 611 (0.21), 619 (0.18), 644 (0.40), 644 (0.41), 675 (0.29), 684 (0.28), 713 (0.28), 722 (0.28), 733 (0.15), 768 (0.20), 796 (0.18), 801 (0.22), 806 (0.24), 811 (0.23).", "In DFT the crystal has no imaginary mode at the wavevectors that were calculated for these numbers, at the volume that it has at rest. But in the learned potentials PET-OMAD, PET-MAD and PET-OMat, which relax the structure in place of DFT, the crystal has imaginary modes of 40i, 32i and 44i cm⁻¹ at rest or under a slight strain. None of the distortions that DFT tried, which a separate search in learned potentials chose and which were frozen in with nothing relaxed, lowers its energy by as much as 0.3 meV per atom. If it has a very soft mode after all, so few wavevectors miss what that adds. Left out are defects, melting and other changes of phase, and any anharmonicity beyond the modes' shift with strain.", "In its harmonic spectrum, by frozen waves, a mode at Γ or on the zone's boundary is too soft, beside the calculation's noise, to be sure of its frequency or that it's real.", "The remaining notes are on the crystal's structure and ground state.", "The ground state's band edges weren't searched for again with spin–orbit coupling, so its gap with that may be too wide."]}, "run_times": {"this_property": ["The learned potential PET-OMAD, relaxation, and quasi-harmonic phonons in supercells (32-atom unit cell): 5.5 min on 16 vCPUs (AMD EPYC).", "The learned potential PET-MAD, relaxation, and quasi-harmonic phonons in supercells (32-atom unit cell): 6.7 min on 16 vCPUs (AMD EPYC).", "The learned potential PET-OMat, relaxation, and quasi-harmonic phonons in supercells (32-atom unit cell): 4.5 min on 16 vCPUs (AMD EPYC).", "The learned potential PET-MAD, search for soft phonons and shears in small supercells, with nothing relaxed (32-atom unit cell, 6 irreducible q-points): 2.6 min on 4 vCPUs (Intel Xeon).", "The learned potential PET-OMat, search for soft phonons and shears in small supercells, with nothing relaxed (32-atom unit cell, 6 irreducible q-points): 2.2 min on 4 vCPUs (Intel Xeon).", "r²SCAN+rVV10 single point, 2207 runs: from 12 s (32 atoms, 48 k-points) to 8.7 min (192 atoms, 9 k-points) on 16 vCPUs, summing to 75 h.", "r²SCAN+rVV10 single point (32 atoms, 48 k-points): 23 s on 16 vCPUs (AMD EPYC).", "Together these used 1197 vCPU-hours."]}}